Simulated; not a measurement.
{"formula": "Tl2BaCeCl8", "space_group": "Pmmm", "property": "spin–orbit splittings at the band edges", "method": {"name": "r²SCAN with spin–orbit coupling", "program": "dft", "known_error": "In our tests on 11 semiconductors with no atom heavier than tellurium, r²SCAN's split-off energies were typically 5% under the measured ones (in Carrier and Wei, arXiv:cond-mat/0403409), while its gaps are usually too narrow, and its spin splittings have had only one test against measurement (Sakano et al., arXiv:1205.3005)."}, "notes": ["The bands, and so the gap, were made self-consistent with spin–orbit coupling, with no atom moved.", "The crystal has an inversion, which with time reversal keeps every level twofold, so no band's spins are split.", "Coordinates of k are in the reciprocal axes of the conventional cell.", "The remaining notes are on the crystal's structure and ground state.", "With spin–orbit coupling a gap in r²SCAN+rVV10 is usually too narrow, so it needn't be nearer the real one than the gap without."], "caution": "The crystal's structure or ground state is in some doubt; see the notes after the results.", "values": {"r²SCAN_gap_without_the_coupling_eV": 0.4, "r²SCAN_gap_with_the_coupling_eV": 0.3, "valence_top_at": "zone-boundary point k = (0, 0.5, 0)", "conduction_bottom_at": "zone-boundary point k = (0.5, 0.5, 0.5)", "valence_spin_splitting_meV": 0, "valence_spin_splitting_coefficient_α_eV_Å": 0, "conduction_spin_splitting_meV": 0, "conduction_spin_splitting_coefficient_α_eV_Å": 0}, "structure": {"cell": {"a": 4.906, "b": 7.438, "c": 9.854}, "sites": [["Tl", "2q", 0, 0, 0.2503], ["Ba", "1f", 0.5, 0.5, 0], ["Ce", "1h", 0.5, 0.5, 0.5], ["Cl", "2m", 0, 0.2488, 0], ["Cl", "2n", 0, 0.2942, 0.5], ["Cl", "4v", 0.5, 0.2769, 0.2809]], "relaxed_in": "r²SCAN+rVV10", "starting_structure": "a calculated one from the Alexandria database"}, "ground_state": {"method": "r²SCAN+rVV10", "program": "dft", "energy_above_hull_meV_per_atom": 62, "magnetic_order": "none"}, "notes_on_the_results": {"notes": ["Without the coupling, the conduction edge at the zone-boundary point k = (0.5, 0.5, 0) has three levels within 89 meV. With it, the second pair of levels there lies 74 meV higher than the first, and the third 230 meV higher. The closest fit to one threefold level has a split-off energy of 180 meV, with the reverse of the coupling's sign in p orbitals. That doesn't count as a value, since they may be unrelated f levels of Ce.", "Without the coupling, the valence edge isn't a threefold level that lies clear of the other bands, so it gets no split-off energy.", "The remaining notes are on the crystal's structure and ground state.", "The crystal's relaxation began in space group P2/m with 12 atoms in the primitive cell, and ended within 0.03 Å of the higher symmetry of space group Pmmm.", "In r²SCAN+rVV10, a gap as narrow as this crystal's is often half the real one, or less."]}, "run_times": {"this_property": ["r²SCAN single point, 2 runs (12 atoms): 7 s (36 k-points) and 12 s (108 k-points) on 4 vCPUs (AMD EPYC).", "r²SCAN single point with band energies, 3 runs (12 atoms, 84 k-points): from 8 s (bands at 25 k-points) to 14 s (bands at 127 k-points) on 16 vCPUs (Intel Xeon), summing to 35 s.", "r²SCAN+SOC single point with band energies (12 atoms, 54 k-points, with a search for the band edges over many further k-points): 30 s on 16 vCPUs (Intel Xeon).", "Together these used 19 vCPU-minutes."]}}